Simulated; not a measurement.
{"formula": "SrCuInS3", "space_group": "P2_1/m", "property": "point defect", "of": {"defect": "In on Cu's site"}, "method": {"name": "DD-RSH-CAM supercell at one k-point, with the atoms held where r²SCAN left them after a search in PBEsol, and corrected for its size", "program": "VASP 6.6.1, with our DFT code for the band gap and the permittivities, and pydefect 0.10.1 for the correction"}, "notes": ["Charges from +2 to −4 were calculated, in a supercell of 48 atoms whose images lie 10.2 Å apart. There, at one mean-value k-point, away from Γ, VASP relaxed 27 defect structures with PBEsol, and then, with r²SCAN, the best at each charge that the defect held. A relaxation stops, often at its first step in the second functional, once it is predicted to gain under 4 meV more in the first or 8 meV in the second, and that gain is counted. One that runs out of steps may have up to 50 meV left. The size correction (after Kumagai and Oba) uses a static permittivity of 12 to 21 by axis.", "Only the nearest neighbours are listed, so longer bonds may be left out.", "The remaining notes are on the crystal's structure and ground state.", "r²SCAN puts Cu's and Ag's filled d levels too high, so such a compound's gap is typically 0.6 to 1.1 eV too narrow, and can close."], "caution": "Some of these results are doubtful; see the notes after them.", "structure": {"cell": {"a": 8.117, "b": 3.914, "c": 8.478, "beta": 104.28}, "sites": [["Sr", "2e", 0.1881, 0.25, 0.2435], ["Cu", "2e", 0.0696, 0.25, 0.5795], ["In", "2e", 0.667, 0.25, 0.1561], ["S", "2e", 0.1117, 0.25, 0.8631], ["S", "2e", 0.56, 0.25, 0.8422], ["S", "2e", 0.7754, 0.25, 0.4702]], "relaxed_in": "r²SCAN", "starting_structure": "a calculated one from the Open Quantum Materials Database"}, "values": {"host_band_gap_eV": 2.33, "stable_charges": [2, 0, -2], "transition_levels": [{"charges": "+2/0", "above_valence_band_eV": 1.65, "below_conduction_band_eV": 0.68}, {"charges": "0/-2", "above_valence_band_eV": 2.22, "below_conduction_band_eV": 0.11}]}, "ground_state": {"method": "r²SCAN", "program": "our DFT code", "energy_above_hull_meV_per_atom": 48, "magnetic_order": "none"}, "notes_on_the_results": {"notes": ["VASP then ran DD-RSH-CAM on eight of the defect's structures and on the perfect cell, with the atoms held. Those are the states that were stable in r²SCAN or might become so, and the hybrid hasn't tested any other charge. The valence-band top is the perfect cell's highest level, moved by r²SCAN's step from its k-point to the true top, and the gap of 2.3 eV is DD-RSH-CAM's by our DFT code. DD-RSH-CAM's share of exact exchange falls from 100% at short range to 16% at long range, which is the inverse of the crystal's electronic permittivity, and is half way between at 0.4 Å. In our tests DD-RSH-CAM gives Cu₂O its measured gap, but makes those of CuCl, CuBr and CuI 0.5 to 0.8 eV too wide.", "As the Fermi level rises through the gap, the defect's charge goes from +2 to 0, then −2. (+2/0) lies 1.65 eV above the valence-band top and 0.68 eV below the conduction-band bottom. It takes more than one electron at once (negative U), and there the charge +1 lies 0.21 eV higher. (0/−2) lies 2.22 eV above the valence-band top and 0.11 eV below the conduction-band bottom. It takes more than one electron at once (negative U), and there the charge −1 lies 0.14 eV higher.", "Counting from the valence-band top, the study from r²SCAN's energies, in HSE06's gap of 1.7 eV, has (+2/+1) at 0.90 eV; (+1/0) unsettled at 1.36 eV. That puts (+2/+1) 0.76 eV below HSE06's conduction-band bottom. That study's energy at a charge of +1 isn't plain r²SCAN's, whose self-interaction tends to spread a carrier. The trapped electron's energy is taken from its orbital, as calculated in the same structure without that carrier. Not all of that study's levels are settled.", "At a charge of +2, it has 4 S at 2.44 to 2.52 Å and 2 Cu at 2.67 Å, where Cu had 4 S at 2.34 to 2.42 Å and 2 Cu at 2.48 Å. At a charge of 0, it has 4 S at 2.54 to 2.81 Å, 2 Cu at 2.66 to 3.10 Å and 1 In at 2.73 Å, where Cu had 4 S at 2.34 to 2.42 Å and 2 Cu at 2.48 Å, and lies 0.8 Å off the site, and 2 S atoms have moved 0.7 Å off their sites. At a charge of −2, it has 4 S at 2.57 to 3.03 Å, 2 In at 2.75 to 2.78 Å and 2 Cu at 2.90 to 2.98 Å, where Cu had 4 S at 2.34 to 2.42 Å and 2 Cu at 2.48 Å, and lies 0.9 Å off the site, and one S atom has moved 0.9 Å off its site.", "With self-interaction taken out, the study in r²SCAN traps an electron 0.76 eV from the conduction-band bottom, at a charge of +1. Methods can differ by half an eV or more on such a carrier, even on one structure.", "That near the conduction-band bottom, and at so high a charge, (0/−2) may not lie in the gap at all, given the error of the correction for the cell's size."], "on_the_method": {"known_error": "This sort of defect wasn't checked systematically, but donors' levels deeper than 0.1 eV were 0.4 eV from measured ones on average, and anion vacancies' 0.2 eV."}}, "run_times": {"this_property": ["Our DFT code, r²SCAN DFPT permittivity and Born charges with their ground state (12 atoms, 80 k-points, further k-points of its own for the field's response): 97 s on 16 vCPUs (Intel Xeon).", "Our DFT code, RPA@r²SCAN dielectric matrix at one q-point with its ground state (12 atoms, 2 k-points, 1,089 empty bands, 150 eV screening cutoff): 13 s on 16 vCPUs (AMD EPYC).", "Our DFT code, DD-RSH-CAM single point (12 atoms, 70 k-points): 91 s on 16 vCPUs (AMD EPYC).", "Our DFT code, DD-RSH-CAM's screened stand-in single point with band energies (12 atoms, 70 k-points, bands at 1 k-point): 80 s on 16 vCPUs (AMD EPYC).", "Our DFT code, r²SCAN single point (12 atoms, 36 k-points): 11 s on 4 vCPUs (Intel Xeon).", "Our DFT code, HSE06 single point with band energies (12 atoms, 70 k-points, bands at 1 k-point): 97 s on 16 vCPUs (AMD EPYC).", "Our DFT code, r²SCAN single point with band energies (12 atoms, 72 k-points, bands at 4 k-points): 20 s on 4 vCPUs (Intel Xeon).", "Our DFT code, r²SCAN DFPT Γ-point phonons, permittivity and Born charges with their ground state (12 atoms, 80 k-points, further k-points of its own for the field's response): 91 s on 16 vCPUs (Intel Xeon).", "pydefect, finite-size charge corrections, 41 runs: 2 to 4 s each on 4 vCPUs (Intel Xeon), summing to 92 s.", "Its runs, timed or not, include those on the perfect crystal, and the semilocal search for the defect's structures."]}}